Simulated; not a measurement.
{"formula": "LaCoAsO6", "space_group": "C2", "property": "Bader charges", "method": {"name": "r²SCAN+U (U = 2.3 eV on Co), with Bader's analysis of the density", "program": "our DFT code", "known_error": "In our tests on over 100 crystals, our DFT code's and VASP's mean charges of an element differed by 0.01 e in the median, and by about 0.3 e at most, in perchlorates, where our DFT code's match a calculation with all the electrons."}, "notes": ["A Bader charge is not an oxidation state: in a salt it's usually smaller, and in an alloy it also counts how the atoms share the space.", "Our own script averages the atoms' charges, and gives any maximum of the density on a bond between two like atoms of a non-metal or metalloid to those atoms.", "The remaining notes are on the crystal's structure and ground state.", "The crystal's structure is within 0.1 Å of space group P312.", "In our tests on oxides, the gap in r²SCAN with a U missed measured ones by 0.5 eV on average, and was about as often too wide as too narrow.", "r²SCAN+U can choose the wrong magnetic order, or give one to a crystal that really has none.", "With a U, an order of the d orbitals can distort a crystal far more than it really does."], "caution": "The crystal's structure or ground state is in some doubt; see the notes after the results.", "values": {"mean_charges_e": {"La": 2.32, "Co": 1.7, "As": 2.88, "O": -1.15}, "mean_basin_volumes_Å3": {"La": 18.9, "Co": 6.7, "As": 5.8, "O": 12.8}}, "structure": {"cell": {"a": 4.915, "b": 8.434, "c": 5.231, "beta": 90.72}, "sites": [["La", "2a", 0, 0, 0], ["Co", "2b", 0, 0.6678, 0.5], ["As", "2b", 0, 0.33, 0.5], ["O", "4c", 0.1194, 0.4938, 0.6985], ["O", "4c", 0.1853, 0.1887, 0.7001], ["O", "4c", 0.195, 0.8063, 0.6995]], "relaxed_in": "r²SCAN+U (U = 2.3 eV on Co)", "starting_structure": "a calculated one from the Alexandria database"}, "ground_state": {"method": "r²SCAN+U", "program": "our DFT code", "energy_above_hull_meV_per_atom": 93, "magnetic_order": "ferromagnetic", "kind_of_order_is_decided_in_this_method": false}, "notes_on_the_results": {"notes": ["The remaining notes are on the crystal's structure and ground state.", "The crystal's relaxation began in space group P312 with 9 atoms in the primitive cell, and didn't keep that symmetry.", "The magnetic order is undecided, since the lowest states are too close to rank with confidence.", "The gap depends on the order: in r²SCAN+U and on the same k-points, another state, with opposed spins and no net moment, has a gap that is 0.12 eV wider."]}, "run_times": {"this_property": ["Our DFT code, r²SCAN+U single point with Bader charges (9 atoms, 384 k-points, spin-polarised): 45 s on 16 vCPUs (AMD EPYC)."]}}